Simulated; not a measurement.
{"formula": "Sc6SnP2Se3", "space_group": "C2/m", "property": "optical response and colour of a metal", "method": {"name": "r²SCAN", "program": "dft", "known_error": "In our tests on 21 metals, its reflectance near 633 nm missed the measured one by 4 percentage points in the median, but by 19 to 28 in copper, TiN and AuAl₂, and in an earlier test by 38 in VN."}, "notes": ["The spectrum is that of independent particles, without local fields or spin–orbit coupling. The free electrons' damping isn't calculated, but taken as 0.1 eV. The transitions between bands are smeared by 0.1 eV, and their lifetimes, which would smooth peaks and dips, are left out.", "A reflectance is a flat surface's at normal incidence, and the colour is that of its mirror reflection in daylight. They and ε are means over polarisations. The film is free-standing and has that mean ε, and the sunlight is AM1.5G. The sphere is far smaller than the wavelength, and a value for a range is a mean over photon energy.", "The lowest plasmon is taken as the first energy at which ε₁ rises through zero with an ε₂ under 2, or under 5 if that zero is sharp. The strongest peak of energy loss can lie far higher. Over 8 eV ε₁ often grazes zero, so the plasmon can be many eV wide, and another zero could have counted. Its energy hasn't been tested against measurement."], "values": {"unscreened_plasma_energy_of_free_electrons_eV": 3.36, "least_unscreened_plasma_energy_over_polarisations_eV": 2.67, "polarisation_of_plasmon_and_onset": "in the direction in which the crystal conducts best", "lowest_plasmon_eV": 17.53, "interband_onset_eV": null, "reflectance_percent": {"450 nm": 32, "550 nm": 35, "633 nm": 39, "650 nm": 39}, "permittivity_at_633_nm": {"ε1": 3.6, "ε2": 11}, "interband_ε2": {"0.5 eV": 26, "0.75 eV": 11, "1 eV": 9.9, "1.25 eV": 10, "1.5 eV": 11, "2 eV": 10, "3 eV": 8.3, "5 eV": 9.0}, "colour_CIELAB": {"L*": 66, "a*": 1, "b*": 5, "C*": 5}, "sunlight_absorbed_by_an_opaque_piece_percent": 59, "daylight_through_a_10_nm_film_percent": 43, "width_of_hyperbolic_range_eV": 0.0, "absorption_of_a_small_sphere_in_water_um2_per_um3": {"400 to 700 nm": 17, "700 to 1350 nm": 9.3}, "mean_interband_ε2_from_800_to_2500_nm": 12}, "structure": {"cell": {"a": 16.979, "b": 3.842, "c": 7.863, "beta": 103.66}, "sites": [["Sc", "4i", 0.1712, 0, 0.1071], ["Sc", "4i", 0.1743, 0, 0.5715], ["Sc", "4i", 0.4934, 0, 0.7373], ["Sn", "2a", 0, 0, 0], ["P", "4i", 0.3321, 0, 0.6629], ["Se", "2c", 0, 0, 0.5], ["Se", "4i", 0.3347, 0, 0.1682]], "relaxed_in": "r²SCAN", "starting_structure": "a calculated one from the Alexandria database"}, "ground_state": {"method": "r²SCAN", "program": "dft", "energy_above_hull_meV_per_atom": 55, "magnetic_order": "none"}, "notes_on_the_results": {"notes": ["The free electrons' plasma energy is 3.36 eV (3.7 along b, 3.6 nearly perpendicular to the bc plane and 2.7 at 6° from c). The plasmon is given for light polarised in the direction in which the crystal conducts best. That polarisation's ε₁ first rises through zero at 1.29 eV, but with an ε₂ of 9.5 that is too damped to count as a plasmon. The lowest zero that is sharp, or has little loss, is the plasmon at 17.53 eV.", "For light polarised in the direction in which the crystal conducts best, the ε₂ of the transitions between bands is already over 1 at 0.3 eV, the lowest energy that is looked at, so no onset is given. A clear window, in which it stays under 1 just above the plasmon, is looked for only where the plasmon lies under 5 eV.", "At 633 nm, depending on the polarisation, the reflectance runs from 37 to 41%, a contrast of 4 points.", "The absorption of a small sphere of it in water has no strong, clear peak between 0.5 and 5 eV, but rises to 44 μm² per μm³ by 5 eV. The sphere's plasmon needs ε₁ near −3.5 and a small ε₂.", "From 5.39 eV to 7.24 eV, ε₁ is negative for one polarisation and positive for another, and that is the widest of several such stretches. But to count as hyperbolic it has to be larger in size than ε₂ in both, and no such range is 0.05 eV wide. Within that stretch it comes nearest at 5.84 eV, where ε is −1.5 + 6.6i along b and 0.84 + 6.7i at 36° from a."]}, "run_times": {"this_property": ["r²SCAN single point with independent-particle optics (12 atoms, 288 k-points, 144-point k-mesh for the optics, 173 bands, k·p interpolation between the k-points): 61 s on 16 vCPUs (AMD EPYC)."]}}